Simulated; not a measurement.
{"series": "Decomposition of Rh(cod)(L) in the gas", "what_changes": "the ligand L", "about": "These values are gathered from the members' own records, and the series may have further members that aren't given here. A pair of members is compared in the methods that have both. The methods disagree on it if two put it in opposite orders, each by more than any stated margin, and it's otherwise too close to tell if one is within that margin. Signs are counted likewise. A percentage is null where the mean size is within the margin. Agreement between methods doesn't show that they're right.", "quantities": [{"quantity": "log10 of the forward rate per second of the first step of decomposition, or of a ceiling on it, at 300 °C", "methods_and_checks": ["Single points in Gaussian bases in the DFT code, on PBE0-D3(BJ) structures, for the single steps that a search with the learned potential OrbMol-v2 found likeliest. Saddles have transition-state theory's rates, and bonds that break without one a ceiling, from rejoining at every collision. The rates are for 10 Pa of the vapour in 100 Pa of N2, and are forward ones alone, so less is lost where the products rejoin. Surfaces, chains and routes of several steps aren't counted, and can be far faster. Against 5 measured rates of silanes' and aluminium alkyls' eliminations at high pressure, the rates were off by a mean factor of 18.1 in ωB97M-V, 19.8 in PBE0-D3(BJ) and 86.0 in r²SCAN-D4. As free-energy barriers, in ωB97M-V, 8 differences between them of over 0.2 eV (0.68 on average) were 29% off, and 100% had the right sign. So ωB97M-V missed our pass mark (tenfold, with differences under 50% off and 85% right in sign). No transition metal's rate was checked, nor the slowing at low pressure."], "members": [{"member": "Rh(EtCp)(cod)", "note": "In ωB97M-V at 300 °C the fastest is Rh(EtCp)(cod) → Rh(EtCp) + cod, which has only a ceiling. It's for single molecules, with no oligomer counted. Its own record has doubts.", "ωB97M-V": -9.0, "PBE0-D3(BJ)": -10.0, "r²SCAN-D4": -7.2, "ωB97M(2)": -11.7}, {"member": "Rh(acac)(cod)", "note": "In ωB97M-V at 300 °C the fastest is Rh(acac)(cod) → Rh(CH3)(cod) + CH3C(O)CHCO, which has only a ceiling. It's for single molecules, with no oligomer counted. Its own record has doubts.", "ωB97M-V": -6.2, "PBE0-D3(BJ)": -6.2, "r²SCAN-D4": -6.1, "ωB97M(2)": -7.0, "CCSD(T)": -6.6}, {"member": "Rh(cod)Cp", "note": "In ωB97M-V at 300 °C the fastest is Rh(cod)Cp → RhCp + cod, which has only a ceiling. It's for single molecules, with no oligomer counted. Its own record has doubts.", "ωB97M-V": -9.9, "PBE0-D3(BJ)": -11.9, "r²SCAN-D4": -14.0, "ωB97M(2)": -15.9, "CCSD(T)": -15.0}], "agreement": {"margin": 0.5, "all methods": {"on_each_member's_sign": {"agree": 3, "disagree": 0}, "on_each_pair's_order": {"agree": 3, "disagree": 0}}, "PBE0-D3(BJ) against ωB97M-V": {"on_each_member's_sign": {"agree": 3, "disagree": 0}, "on_each_pair's_order": {"agree": 3, "disagree": 0}, "mean_difference": -1.0, "mean_absolute_difference_as_percent_of_the_mean_size": 12.0, "mean_absolute_difference_in_changes_between_members_as_percent_of_their_mean_size": 54.1}, "r²SCAN-D4 against ωB97M-V": {"on_each_member's_sign": {"agree": 3, "disagree": 0}, "on_each_pair's_order": {"agree": 3, "disagree": 0}, "mean_difference": -0.733, "mean_absolute_difference_as_percent_of_the_mean_size": 23.9, "mean_absolute_difference_in_changes_between_members_as_percent_of_their_mean_size": 159.5}, "ωB97M(2) against ωB97M-V": {"on_each_member's_sign": {"agree": 3, "disagree": 0}, "on_each_pair's_order": {"agree": 3, "disagree": 0}, "mean_difference": -3.17, "mean_absolute_difference_as_percent_of_the_mean_size": 37.8, "mean_absolute_difference_in_changes_between_members_as_percent_of_their_mean_size": 140.5}, "CCSD(T) against ωB97M-V": {"on_each_member's_sign": {"agree": 2, "disagree": 0}, "on_each_pair's_order": {"agree": 1, "disagree": 0}, "mean_difference": -2.75, "mean_absolute_difference_as_percent_of_the_mean_size": 34.2, "mean_absolute_difference_in_changes_between_members_as_percent_of_their_mean_size": 127.0}}}]}